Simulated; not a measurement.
{"formula": "CsZnAsTe3", "space_group": "P2_1/m", "property": "relaxed structure and formation energy", "method": {"name": "r²SCAN+rVV10", "program": "dft"}, "notes": ["A learned potential took the relaxation's first steps, and DFT finished it. No distortion of lower symmetry was looked for, except any that an order of spins or orbitals brings, so the crystal may be unstable against one.", "The values with spin–orbit coupling rest on a further run, with no atom moved. All the others leave it out.", "The hull is built from a list of measured and predicted phases of these elements, in the same method. Most of those were relaxed by a learned potential and then loosely by DFT, which in a few left the potential's cell as it was.", "A label such as Te1 counts that element's sites, in the structure's order.", "The formation energy is relative to bcc Cs, hcp Zn, grey As and trigonal Te.", "Our list of phases has no other structure of this formula, so none was compared.", "The gap in r²SCAN+rVV10 is typically 20 to 30% too narrow, by our tests."], "structure": {"cell": {"a": 9.846, "b": 4.279, "c": 10.689, "beta": 111.96}, "sites": [["Cs", "2e", 0.2182, 0.25, 0.2605], ["Zn", "2e", 0.0817, 0.25, 0.6166], ["As", "2e", 0.6671, 0.25, 0.118], ["Te", "2e", 0.1314, 0.25, 0.8774], ["Te", "2e", 0.5243, 0.25, 0.8527], ["Te", "2e", 0.7946, 0.25, 0.4479]], "relaxed_in": "r²SCAN+rVV10", "before_relaxation": {"source": "a calculated one from the Alexandria database", "space_group": "P2_1/m", "cell": {"a": 10.14, "b": 4.333, "c": 10.923, "beta": 112.46}, "sites": [["Cs", "2e", 0.2111, 0.25, 0.2526], ["Zn", "2e", 0.082, 0.25, 0.6139], ["As", "2e", 0.6638, 0.25, 0.1214], ["Te", "2e", 0.1389, 0.25, 0.8733], ["Te", "2e", 0.5263, 0.25, 0.8569], ["Te", "2e", 0.7966, 0.25, 0.451]]}}, "values": {"formation_energy_eV_per_atom": -0.54, "energy_above_hull_meV_per_atom": 32, "cohesive_energy_eV_per_atom": 2.71, "band_gap_eV": 1.28, "gap_is_direct": false, "least_direct_gap_eV": 1.4, "density_g_per_cm3": 5.22, "volume_Å3_per_atom": 34.8, "magnetic_order": "none", "formation_energy_with_spin_orbit_eV_per_atom": -0.535, "band_gap_with_spin_orbit_eV": 1.19, "least_direct_gap_with_spin_orbit_eV": 1.21, "dimensions_of_bonding": 3, "is_polar": false, "nearest_neighbours_Å": {"Zn–Te": 2.64, "As–Te": 2.65, "Cs–Te": 3.82}, "neighbours": {"Cs": "7 Te at 3.82 to 3.86 Å", "Zn": "4 Te (1 at 2.64, 2 at 2.68 and 1 at 2.73 Å) and 2 Zn at 3.22 Å [ZnTe₄ tetrahedron, angles 106 to 116°]", "As": "5 Te (1 at 2.65, 2 at 2.91 and 2 at 2.94 Å)", "Te1": "1 Zn at 2.64 Å, 2 As at 2.91 Å and 3 Cs (2 at 3.85 and 1 at 3.86 Å)", "Te2": "3 As (1 at 2.65 and 2 at 2.94 Å) and 2 Cs at 3.84 Å", "Te3": "3 Zn (2 at 2.68 and 1 at 2.73 Å) and 2 Cs at 3.82 Å"}, "lowest_mixture_of_other_formulas": [{"formula": "Cs2Te5", "space_group": "Cmcm", "share_of_atoms": 0.438, "formation_energy_eV_per_atom": -0.686, "structure_is_from": "the Materials Project"}, {"formula": "ZnTe", "space_group": "F-43m", "share_of_atoms": 0.208, "formation_energy_eV_per_atom": -0.534, "structure_is_from": "the Materials Project"}, {"formula": "Cs2Zn3Te4", "space_group": "Ibam", "share_of_atoms": 0.188, "formation_energy_eV_per_atom": -0.86, "structure_is_by_analogy": true}, {"formula": "As", "share_of_atoms": 0.167}], "energy_above_that_mixture_meV_per_atom": 32}, "notes_on_the_results": {"notes": ["Through its 2 As, Te1 shares an edge with 1 Te, and corners with 6 Te (Te–As–Te 95 to 173°). Through its 3 As, Te2 shares edges with 3 Te, and corners with 6 Te (Te–As–Te 93 to 173°). That count leaves out Cs and Zn.", "No moments survive from a start with parallel spins.", "The band gap is indirect, from a point near k = (0, 0.2, 0.5) to the zone-boundary point k = (0.5, 0, 0). The least direct gap lies at the zone-boundary point k = (0.5, 0, 0). Here k is in the reciprocal axes of the conventional cell."], "on_the_method": {"known_error": "On compounds with a large volume per atom in our tests, it missed measured formation enthalpies by 0.06 eV per atom and volumes by 1.7% on average. Its competing phases and elements may have used any of our builds. Put on one zero, their energies agreed within 0.13 meV per atom in nine of ten, but about one magnetic run in fifty ended in another state."}}, "run_times": {"relaxation_and_ground_state": ["The learned potential PET-MAD, first guess at the structure, which DFT may not use (12 atoms): 10 s on 4 vCPUs (Intel Xeon).", "r²SCAN+rVV10 single point, 2 runs (12 atoms): 14 s (16 k-points) and 24 s (24 k-points, spin-polarised) on 4 vCPUs (Intel Xeon).", "r²SCAN+rVV10 single point (12 atoms, 100 k-points): 6 s on 16 vCPUs (AMD EPYC).", "r²SCAN+rVV10 relaxation (12 atoms, 24 k-points, 10 steps): 18 s on 16 vCPUs (Intel Xeon).", "r²SCAN+rVV10 single point with band energies, 2 runs (12 atoms, 24 k-points): 14 s (bands at 45 k-points) and 18 s (bands at 74 k-points) on 16 vCPUs (Intel Xeon).", "r²SCAN+rVV10+SOC single point with band energies (12 atoms, 16 k-points, bands at 13 k-points): 22 s on 16 vCPUs (Intel Xeon).", "Together these used 24 vCPU-minutes."]}}